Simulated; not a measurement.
{"formula": "Y2CoIr", "space_group": "Fm-3m", "property": "Bader charges", "method": {"name": "r²SCAN, with Bader's analysis of the density", "program": "our DFT code", "known_error": "In our tests on over 100 crystals, our DFT code's and VASP's mean charges of an element differed by 0.01 e in the median, and by about 0.3 e at most, in perchlorates, where our DFT code's match a calculation with all the electrons."}, "notes": ["A Bader charge is not an oxidation state: in a salt it's usually smaller, and in an alloy it also counts how the atoms share the space.", "Our own script averages the atoms' charges, and gives any maximum of the density on a bond between two like atoms of a non-metal or metalloid to those atoms.", "Electrons between the atoms, as in an electride, count as an atom's unless the density has a maximum there.", "The values leave out spin–orbit coupling.", "The remaining notes are on the crystal's structure and ground state.", "r²SCAN puts the magnetic metals Cr, Fe and Co too low in energy beside many of their compounds, so one that has been made can seem unstable, most of all where that element is among its competing phases.", "r²SCAN can give a metal moments that are too large, or that the real one lacks, and can choose the wrong order."], "caution": "The crystal's structure or ground state is in some doubt; see the notes after the results.", "structure": {"cell": {"a": 6.813}, "sites": [["Y", "8c", 0.25, 0.25, 0.25], ["Co", "4a", 0, 0, 0], ["Ir", "4b", 0.5, 0.5, 0.5]], "relaxed_in": "r²SCAN", "starting_structure": "a calculated one from the Alexandria database"}, "values": {"mean_charges_e": {"Y": 1.58, "Co": -0.87, "Ir": -2.29}, "mean_basin_volumes_Å3": {"Y": 14.6, "Co": 19.9, "Ir": 29.9}}, "ground_state": {"method": "r²SCAN", "program": "our DFT code", "energy_above_hull_meV_per_atom": 54, "magnetic_order": "antiferromagnetic"}, "notes_on_the_results": {"notes": ["The remaining notes are on the crystal's structure and ground state.", "In its magnetic order, a distortion strains the crystal by up to 0.2%, which is averaged out in the structure that is given."]}, "run_times": {"this_property": ["Our DFT code, r²SCAN single point with Bader charges (8 atoms, 500 k-points, spin-polarised): 52 s on 4 vCPUs (Intel Xeon)."]}}